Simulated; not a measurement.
{"formula": "Bi2Po2Se", "space_group": "R-3m", "property": "electric field gradients and quadrupole couplings", "method": {"name": "r²SCAN+rVV10", "program": "dft", "known_error": "In our tests on 74 crystals, 83 quadrupole couplings of various elements lay typically 10% from the measured ones, and within 25% four times in five, though small ones can be far off."}, "notes": ["The gradients are for atoms at rest. Vzz is the tensor's principal value of largest size. A coupling is the size of eQVzz/h, for the isotope's tabulated quadrupole moment Q (Stone, IAEA, INDC(NDS)-0833, 2021, and for Bi arXiv:2503.19488). The gradients are calculated with harder PAW data than usual, which can change the gradients at elements other than Bi by about a tenth.", "Spin–orbit coupling is left out, which can move the gradients at and beside Bi and Po. In our tests it moved some heavy elements' by next to nothing, and Bi's in Bi₂Se₃ by over half.", "The remaining notes are on the crystal's structure and ground state.", "Nearly all the compounds of Po from which the hull is built are copies of like elements' compounds, so a missing competing phase is likelier than usual.", "Without spin–orbit coupling, the gap in r²SCAN+rVV10 of a compound of Pb, Bi or Po can be far wider than the real one, as it is in PbTe and Bi₂Te₃.", "With spin–orbit coupling a gap in r²SCAN+rVV10 is usually too narrow, so it needn't be nearer the real one than the gap without."], "structure": {"cell": {"a": 4.368, "c": 31.003}, "sites": [["Bi", "6c", 0, 0, 0.3917], ["Po", "6c", 0, 0, 0.2156], ["Se", "3a", 0, 0, 0]], "relaxed_in": "r²SCAN+rVV10", "starting_structure": "a guess, made by putting other elements into another crystal's structure, with its cell estimated from like compounds, by learned potentials and a fit to DFT's volumes"}, "values": {"sites": {"Bi": {"Vzz_1e21_V_per_m2": 1.13, "asymmetry": 0.0, "Vzz_axis": "along c", "isotope": "209Bi", "quadrupole_coupling_size_MHz": 11.5, "highest_NQR_line_MHz": 1.91}, "Po": {"Vzz_1e21_V_per_m2": 6.84, "asymmetry": 0.0}, "Se": {"Vzz_1e21_V_per_m2": 1.37, "asymmetry": 0.0}}}, "ground_state": {"method": "r²SCAN+rVV10", "program": "dft", "energy_above_hull_meV_per_atom": 0, "magnetic_order": "none"}, "notes_on_the_results": {"notes": ["By Löwdin's projections, Bi's p orbital along the axis of Vzz holds 0.86 electrons, and the two across it 0.87 each on average. These counts move charge from anions to cations, so they compare only between sites with like neighbours, and to about 0.03 electron. In our tests an imbalance of under 0.2 electron followed the gradient poorly.", "The remaining notes are on the crystal's structure and ground state.", "Spin–orbit coupling takes the ground state's density of states at the Fermi level from 0.00 to 0.03 per eV per atom."]}, "run_times": {"this_property": ["r²SCAN+rVV10 single point with electric field gradients (5 atoms, 338 k-points, 800 eV cutoff): 57 s on 4 vCPUs (Intel Xeon).", "r²SCAN+rVV10 single point (5 atoms, 338 k-points): 24 s on 4 vCPUs (Intel Xeon).", "Together these used 5.4 vCPU-minutes."]}}